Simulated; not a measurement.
{"material": "amorphous Al₅₈Si₄₂ oxynitride with 50% N", "family": "silicate glasses and oxynitrides", "design": {"base": "Al", "second": "Si", "second_percent": 42, "third": null, "third_percent": 0, "fourth": null, "fourth_percent": 0, "nitrogen": 50}, "nominal_atomic_percent": {"Al": 24.49, "N": 28.89, "O": 28.89, "Si": 17.74}, "method": "One cell of this glass, which learned potentials quenched from the melt and DFT then relaxed. One cell's values scatter about the glass's. Springs kept the hot anions from pairing. So fast a quench leaves more disorder than a real glass has, and the composition may really crystallise or unmix. VASP then calculated the cells in r²SCAN+rVV10 at one k-point, without spin. A learned potential proposes how the ions follow a strain or a field, and directions in which it slides are pinned. That can leave one cell's modulus a fifth too high. The moduli are Voigt's averages, an upper bound. Neighbours are counted within 1.32 times the cation's usual distance to its three nearest anions, and their means are over the cations. The mean bond length averages each kind of bond's median. The formation energy is from the elements' crystals and molecules, with no correction. The electrons' responses are plain r²SCAN's. The spectrum is of independent electrons on a finer mesh, with the empty bands raised by HSE06's shift. Tauc's line is fitted where α is 30,000 to 200,000 per cm, and no gap is given where it ends well below the cells' lowest transitions. The index is at 633 nm, from ε∞ in a finite field, with that spectrum's dispersion.", "check_against_measurements": {"summary": "Against measurements on dense films and bulk glasses of oxides and oxynitrides, this method's mean error, and its root-mean-square error in a change, were: density 1% low and 5% (45 cases); Young's modulus 18% low and 21% (29 cases); index 1% high and 3% (34 cases); dielectric constant κ 3% low and 37% (76 cases); Tauc gap 13% low and 23% (31 cases, and 1 with no value). Over amorphous materials of all sorts, they were 1% high and 2% for 50 bond lengths, and 1% high and 13% for 53 coordination numbers. No formation energy or thermal conductivity was compared.", "properties": {"density": {"bar": "met", "least_change_taken_as_resolved": "12%"}, "Young's modulus": {"bar": "missed, with an error in a change of 21% (23% among films), against a bar of 11% and 64% for predicting no change", "least_change_taken_as_resolved": "26%"}, "refractive index": {"bar": "missed, with an error in a change of 4.1% among films, against a bar of 3.5% and 19% for predicting no change", "least_change_taken_as_resolved": "7%"}, "dielectric constant κ": {"bar": "missed, with an error in a change of 37% (45% among films), against a bar of 15% and 90% for predicting no change", "least_change_taken_as_resolved": "57%"}, "Tauc gap": {"bar": "missed, with an error in a change of 23%, against a bar of 9% and 39% for predicting no change", "least_change_taken_as_resolved": "26%"}, "mean bond length": {"bar": "missed, with an error in a change of 2.7% among films, against a bar of 2% and 22% for predicting no change", "least_change_taken_as_resolved": "4%"}, "mean coordination number": {"bar": "missed, with an error in a change of 13% (15% among films), against a bar of 10% and 69% for predicting no change", "least_change_taken_as_resolved": "17%"}}}, "atoms_in_the_cell": {"Al": 24, "N": 30, "O": 29, "Si": 19}, "density_g_per_cm3": 3.074, "youngs_modulus_gpa": 186.995, "mean_coordination": 4.256, "mean_bond_length_angstrom": 1.794, "formation_energy_ev_per_atom": -2.081, "static_dielectric_constant": 9.507, "refractive_index": 1.864, "tauc_gap_ev": 4.832, "bulk_modulus_gpa": 140.213, "shear_modulus_gpa": 73.175, "electronic_dielectric_constant": 3.395, "hse06_gap_between_levels_at_gamma_ev": 4.534, "failures": [], "structure_from_the_learned_potential": {"cubic_cell_side_angstrom": 10.383, "positions_angstrom": {"Al": [[5.552, 0.821, 4.844], [6.812, 2.163, 2.146], [9.717, 1.954, 7.373], [1.95, 3.144, 8.415], [8.737, 4.106, 4.033], [1.187, 5.259, 10.248], [1.159, 4.2, 5.878], [0.639, 8.82, 0.115], [10.223, 7.016, 8.351], [6.1, 5.618, 4.619], [3.38, 6.293, 9.2], [8.021, 7.231, 2.589], [1.6, 7.762, 6.071], [5.29, 7.27, 0.823], [7.622, 2.175, 9.557], [9.202, 4.098, 0.939], [7.486, 7.322, 7.266], [0.81, 2.016, 3.887], [0.636, 5.199, 3.27], [9.408, 4.689, 7.687], [1.486, 10.216, 2.443], [9.537, 6.977, 5.113], [4.235, 4.618, 6.622], [2.951, 6.136, 4.411]], "N": [[9.527, 7.947, 9.762], [6.012, 7.087, 5.935], [8.144, 3.576, 2.398], [6.506, 6.158, 2.924], [0.391, 3.476, 7.387], [6.734, 1.599, 5.986], [7.33, 9.149, 6.668], [5.781, 3.722, 1.645], [4.98, 5.481, 10.046], [3.376, 7.826, 5.077], [7.272, 4.285, 5.088], [3.133, 10.12, 3.311], [9.322, 0.66, 6.126], [0.096, 0.184, 1.04], [0.07, 0.806, 8.652], [4.092, 7.759, 2.213], [0.157, 3.649, 4.307], [0.596, 4.367, 1.479], [1.524, 2.451, 10.191], [5.819, 4.215, 7.421], [2.18, 2.047, 2.604], [2.155, 9.506, 9.346], [2.124, 6.772, 0.148], [2.843, 3.494, 6.468], [0.095, 0.262, 3.648], [5.63, 9.391, 4.294], [8.276, 5.771, 1.003], [9.138, 6.436, 6.858], [1.305, 5.937, 5.242], [7.211, 6.485, 8.843]], "O": [[1.449, 1.428, 5.414], [7.251, 3.883, 9.628], [6.512, 1.431, 0.368], [4.51, 2.785, 9.762], [2.124, 6.169, 2.834], [8.021, 7.819, 4.43], [2.514, 1.369, 7.785], [4.361, 5.155, 4.876], [10.102, 5.346, 9.214], [9.209, 2.47, 10.365], [5.251, 1.611, 3.235], [1.342, 9.712, 6.644], [4.034, 0.896, 1.107], [0.162, 8.455, 5.141], [3.906, 6.268, 7.375], [4.782, 0.142, 9.161], [9.005, 8.678, 2.269], [7.817, 0.996, 8.32], [4.387, 7.917, 9.741], [8.332, 3.281, 7.351], [7.959, 0.812, 2.509], [6.944, 7.899, 0.785], [4.047, 1.08, 5.611], [4.13, 8.847, 7.403], [1.427, 7.277, 7.738], [3.174, 4.126, 1.231], [2.424, 4.739, 9.022], [1.427, 8.545, 1.79], [9.398, 5.949, 3.61]], "Si": [[6.744, 8.513, 5.197], [0.166, 1.427, 10.216], [9.25, 10.262, 2.364], [7.003, 4.861, 1.956], [4.428, 7.569, 6.464], [0.173, 10.177, 5.389], [4.946, 1.295, 10.247], [4.124, 8.787, 3.667], [6.308, 5.019, 8.91], [1.473, 0.069, 8.138], [3.725, 1.177, 2.674], [2.832, 1.828, 6.213], [1.871, 3.157, 1.302], [6.932, 3.286, 6.411], [4.618, 4.023, 0.505], [7.745, 0.408, 6.781], [2.521, 7.305, 1.673], [8.089, 7.082, 10.233], [3.81, 9.229, 8.978]]}}, "structure_relaxed_by_dft": {"cubic_cell_side_angstrom": 10.372, "positions_angstrom": {"Al": [[5.534, 0.812, 4.837], [6.801, 2.165, 2.15], [9.666, 1.945, 7.397], [1.947, 3.132, 8.416], [8.707, 4.093, 4.019], [1.197, 5.244, 10.24], [1.129, 4.189, 5.884], [0.652, 8.796, 0.112], [10.222, 6.997, 8.352], [6.071, 5.617, 4.597], [3.382, 6.291, 9.186], [8.088, 7.175, 2.637], [1.615, 7.8, 6.092], [5.299, 7.26, 0.834], [7.62, 2.175, 9.564], [9.188, 4.118, 0.909], [7.499, 7.31, 7.251], [0.783, 2.009, 3.888], [0.631, 5.188, 3.268], [9.387, 4.675, 7.7], [1.477, 10.209, 2.44], [9.597, 6.946, 5.119], [4.21, 4.617, 6.611], [2.916, 6.145, 4.415]], "N": [[9.518, 7.945, 9.743], [6.013, 7.078, 5.92], [8.138, 3.576, 2.371], [6.499, 6.18, 2.91], [0.381, 3.456, 7.404], [6.723, 1.589, 5.97], [7.314, 9.138, 6.67], [5.775, 3.722, 1.639], [4.98, 5.474, 10.032], [3.371, 7.827, 5.077], [7.23, 4.272, 5.053], [3.122, 10.101, 3.307], [9.315, 0.657, 6.126], [0.093, 0.182, 1.041], [0.074, 0.791, 8.647], [4.087, 7.751, 2.206], [0.14, 3.644, 4.312], [0.595, 4.36, 1.485], [1.529, 2.444, 10.187], [5.796, 4.206, 7.405], [2.16, 2.034, 2.609], [2.168, 9.497, 9.352], [2.112, 6.774, 0.143], [2.819, 3.487, 6.437], [0.079, 0.256, 3.642], [5.633, 9.374, 4.285], [8.267, 5.788, 1.005], [9.145, 6.412, 6.857], [1.261, 5.939, 5.237], [7.212, 6.472, 8.818]], "O": [[1.446, 1.384, 5.395], [7.268, 3.884, 9.597], [6.508, 1.427, 0.368], [4.499, 2.782, 9.749], [2.098, 6.183, 2.84], [8.054, 7.805, 4.456], [2.504, 1.376, 7.785], [4.328, 5.167, 4.865], [10.097, 5.326, 9.221], [9.212, 2.472, 10.35], [5.229, 1.617, 3.237], [1.36, 9.693, 6.654], [4.025, 0.9, 1.107], [0.195, 8.457, 5.127], [3.901, 6.263, 7.368], [4.791, 0.137, 9.151], [8.992, 8.651, 2.259], [7.853, 1.045, 8.289], [4.379, 7.893, 9.732], [8.317, 3.302, 7.291], [7.943, 0.808, 2.505], [6.913, 7.933, 0.72], [4.037, 1.055, 5.624], [4.133, 8.843, 7.394], [1.437, 7.26, 7.739], [3.168, 4.119, 1.24], [2.434, 4.726, 9.013], [1.424, 8.539, 1.797], [9.381, 5.946, 3.594]], "Si": [[6.757, 8.501, 5.184], [0.171, 1.418, 10.204], [9.232, 10.238, 2.358], [6.986, 4.87, 1.944], [4.434, 7.564, 6.455], [0.19, 10.183, 5.386], [4.941, 1.293, 10.236], [4.125, 8.775, 3.657], [6.303, 5.016, 8.889], [1.48, 0.065, 8.148], [3.708, 1.17, 2.673], [2.82, 1.819, 6.204], [1.864, 3.15, 1.308], [6.907, 3.28, 6.386], [4.611, 4.023, 0.508], [7.735, 0.406, 6.762], [2.518, 7.301, 1.669], [8.066, 7.102, 10.218], [3.817, 9.213, 8.974]]}}, "run_times": ["melt and quench on the learned potential PET-MAD-S 1.6, 6 runs (97 to 102 atoms): 4,398 to 5,297 s each on 4 vCPUs (Intel Xeon).", "r²SCAN+rVV10 relaxation in VASP, 6 runs (97 to 102 atoms): 125 to 350 s each on 16 vCPUs (AMD EPYC, Intel Xeon).", "r²SCAN response to a field in VASP, 4 runs (97 to 102 atoms): 560 to 841 s each on 16 vCPUs (AMD EPYC).", "r²SCAN+rVV10 force constants in VASP, 4 runs (97 to 102 atoms): 351 to 556 s each on 16 vCPUs (AMD EPYC, Intel Xeon).", "r²SCAN+rVV10 elastic constants in VASP, 6 runs (97 to 102 atoms): 404 to 989 s each on 16 vCPUs (AMD EPYC, Intel Xeon).", "HSE06 levels in VASP, 4 runs (97 to 102 atoms): 73 to 102 s each on 16 vCPUs (AMD EPYC, Intel Xeon).", "r²SCAN optical spectrum in VASP, 4 runs (97 to 102 atoms): 272 to 465 s each on 16 vCPUs (AMD EPYC, Intel Xeon)."]}